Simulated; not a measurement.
{"formula": "FeSn4", "space_group": "I4/mmm", "property": "magnetic moments under pressure", "method": {"name": "r²SCAN, from cells of slightly less and more volume with the shape and atoms relaxed, at 0 K", "program": "dft", "known_error": "In our tests of r²SCAN on three strongly magnetic metals, the net moment's fall with pressure was within 12% of the measured one in two of them, but three times too small in YFe₂, and in 29 crystals whose d ln m/d ln V was 1 or more, another meta-GGA found no magnetic order in half, and typically differed by a factor of two in the rest."}, "notes": ["The values leave out spin–orbit coupling.", "The remaining notes are on the crystal's structure and ground state.", "r²SCAN puts the magnetic metals Cr, Fe and Co too low in energy beside many of their compounds, so one that has been made can seem unstable, most of all where that element is among its competing phases. r²SCAN puts grey tin, the reference for Sn, about 0.1 eV per atom too far below white tin, the metal (against the real difference in Mehl et al., arXiv:2010.07168). So a metal's formation energy can be about 0.1 eV too high for each Sn atom, as our fit to measured intermetallics also finds, with a wide scatter. That changes its energy above the hull only where elemental Sn is a competing phase.", "r²SCAN can give a metal moments that are too large, or that the real one lacks, and can choose the wrong order."], "caution": "The crystal's structure or ground state is in some doubt; see the notes after the results.", "values": {"log_moment_slope_with_log_volume": 1.43, "hydrostatic_bulk_modulus_GPa": 62.1}, "structure": {"cell": {"a": 4.421, "c": 12.288}, "sites": [["Fe", "2a", 0, 0, 0], ["Sn", "8g", 0, 0.5, 0.1299]], "relaxed_in": "r²SCAN", "starting_structure": "a calculated one from the Alexandria database"}, "ground_state": {"method": "r²SCAN", "program": "dft", "energy_above_hull_meV_per_atom": 153, "magnetic_order": "ferromagnetic", "kind_of_order_is_decided_in_this_method": false}, "notes_on_the_results": {"notes": ["With 2% less and more volume (steps of 0.02 in ln V), and the shape and atoms relaxed, in the same magnetic order, the pressure changes by +1.29 and −1.19 GPa, which is a bulk modulus of 62.1 GPa. Each 1% of volume changes a by 0.34% and c by 0.33%.", "The integral of the spin density's size, which is 0.56 μB per atom, changes by −2.99% when squeezed and by +2.73% when stretched, so d ln m/d ln V is 1.43. The net moment changes by −0.054 and +0.046 μB per formula unit.", "The remaining notes are on the crystal's structure and ground state.", "The crystal's relaxation began in space group Ccce with 10 atoms in the primitive cell, and ended within 0.03 Å of the higher symmetry of space group I4/mmm.", "The magnetic order is undecided, since the lowest states are too close to rank with confidence."]}, "run_times": {"this_property": ["r²SCAN relaxation in a fixed cell, 8 runs (10 atoms, 360 k-points, spin-polarised): from 24 s to 66 s (both of those: 3 steps) on 16 vCPUs, summing to 5.3 min."]}}